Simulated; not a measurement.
{"material": "amorphous SiO₂/largely crystalline HfO₂ with an oxide layer of 75% Bi and 25% La", "family": "dipole layers between amorphous silica and largely crystalline hafnia", "design": {"dopant": "La", "codopant": "Bi", "share": 75}, "added_cations_1e14_per_cm2": {"Bi": 5.44, "La": 1.81}, "method": "Learned potentials made this structure. NEP89 quenched the two films, and PET-MAD relaxed them, and then, with every mass set to 25 u, melted the middle of the stack at 5000 K, held it at 3200 K for 4.5 ps, cooled it to 1400 K in 9 ps and then to 100 K, and relaxed it. r²SCAN at 500 eV (PAW, Γ point, dipole correction) then relaxed it for up to 12 steps, towards 0.12 eV/Å. Atoms tagged 0 stayed where the potentials put them, and those tagged 2 moved as one body. The undoped stacks' and crystalline oxides' values were calculated beforehand in the DFT code, with the same PAW files. A threshold shift is the vacuum step of a blank, which is the same stack with a layer of HfO₂, less this stack's.", "check_against_measurements": "This method missed its check: for six elements, differences between mean shifts were 0.32 V off, where 0.25 was allowed and predicting no change gives 0.44. That supports a large change's direction, and not its size. The other quantities are unchecked. No measured shift was compared for Bi.", "limits": "There is no silicon channel, gate metal or fixed charge, and the layer was put at the interface by hand. The potentials have no explicit long-range electrostatics. PET-MAD's energies favour large dipoles more than r²SCAN's do, so it probably exaggerates differences between layers. The slab's free faces can set its gap. The melt's height is fixed by an assumed volume for each oxide, which the added thickness mostly repeats.", "note": "This is one small glass. Its step scatters from glass to glass by 0.6 to 1.2 V, depending on the layer, so only the mean of many is a prediction. A state's shares are as the DFT code divides it among the atoms, and another division would give other shares.", "zero_of_the_shifts": "The blank only adds HfO₂ to HfO₂, which should shift nothing, yet its vacuum step lies 0.26 ± 0.05 V from that of the stack with no layer, for an unknown cause. So the zero of these shifts is unsure by about that much, and those from the blank were mostly more negative than the measured ones.", "threshold_shift_of_all_cells_V": {"mean": -0.705, "standard_error": 0.06, "cells": 126, "mean_from_the_stack_with_no_layer": -0.448}, "r2SCAN": {"vacuum_step_hafnia_less_silica_eV": -1.011, "slab_gap_eV": 3.689, "highest_filled_state_shares": {"O": 0.81, "Si": 0.01, "Hf": 0.03, "Bi": 0.14, "La": 0.01}, "lowest_empty_state_shares": {"O": 0.45, "Si": 0.02, "Hf": 0.03, "Bi": 0.48, "La": 0.02}, "threshold_shift_V": -0.016, "largest_force_left_eV_per_angstrom": 0.082, "dopants": {"Bi": {"effective_coordination_number": 3.5, "oxygen_bond_angstrom": 2.165, "share_of_its_oxygens_on_Si": 0.47, "share_of_its_oxygens_on_Hf": 0.53}, "La": {"effective_coordination_number": 5.56, "oxygen_bond_angstrom": 2.467, "share_of_its_oxygens_on_Si": 0.31, "share_of_its_oxygens_on_Hf": 0.92}}, "Si_O_Si_bridges": 39, "oxygens_on_one_Si": 18, "O_O_bonds": 0}, "structure_from_the_learned_potentials": {"cell_angstrom": [10.5, 10.5, 30.0], "elements": "O Si O Si O O O O O O Si O Si O O O O Si O Si O O O Si O O Si O O O O Si Si Si O O Si O Si O O O O O O O Si Si Si O Si O Si Si O Si O O O O Si O Si Si O O O O O O Si O O Hf O O O O O O O Hf O O Hf O O Hf Hf Hf Hf O O O O O Hf O O O O O Hf O Hf Hf Hf O Hf O Hf Hf O O O Hf O Hf Hf O O O O Hf O O O O O O Hf O O Hf O O Hf O O Hf Hf O O O O O Bi O O Bi La La Bi O Bi Bi O O O O O Bi O O", "tags": "10001100010110110101101110011001111100011100111000100111100001000000010011211212221112221112221121211221212112211211211221221222211222112112221111111111111111111111", "positions_angstrom": [[1.581, 3.543, 10.17], [8.499, 0.38, 6.632], [6.005, 5.307, 8.225], [9.253, 5.872, 7.168], [7.911, 2.691, 14.458], [9.806, 6.134, 11.071], [2.183, 1.842, 8.413], [8.112, 10.235, 8.076], [0.698, 2.908, 6.493], [6.165, 9.138, 9.677], [9.8, 2.844, 7.34], [2.769, 5.803, 10.986], [1.068, 2.102, 9.562], [5.594, 0.103, 7.606], [7.494, 9.075, 14.758], [7.929, 1.163, 16.652], [1.512, 9.627, 8.082], [9.742, 6.052, 12.707], [10.091, 1.973, 8.676], [9.08, 7.164, 10.035], [4.287, 4.029, 9.843], [7.318, 10.379, 5.62], [7.06, 1.058, 9.828], [8.102, 8.693, 13.312], [3.924, 7.559, 18.845], [7.854, 5.862, 6.335], [1.434, 7.113, 6.318], [5.624, 1.8, 11.761], [2.785, 8.278, 10.066], [1.994, 0.681, 6.053], [9.397, 4.352, 7.706], [3.338, 7.299, 11.267], [9.415, 1.353, 17.322], [4.059, 8.17, 17.321], [2.191, 2.993, 16.566], [8.647, 7.14, 13.304], [5.011, 2.874, 6.418], [5.503, 6.865, 6.117], [4.252, 7.87, 6.125], [7.507, 7.048, 10.442], [9.789, 8.593, 10.229], [0.911, 1.004, 10.737], [9.069, 6.907, 8.431], [4.816, 9.271, 5.409], [9.292, 9.734, 12.883], [4.974, 7.285, 11.143], [8.033, 3.539, 13.1], [2.5, 8.381, 8.474], [2.096, 2.129, 6.809], [8.59, 2.023, 6.61], [6.355, 8.067, 10.882], [5.71, 4.23, 5.836], [5.738, 3.947, 9.101], [2.965, 4.205, 10.781], [0.66, 6.249, 13.409], [6.906, 2.222, 10.946], [3.41, 9.686, 17.296], [1.685, 7.072, 7.938], [0.053, 6.23, 6.2], [9.991, 10.393, 6.326], [1.025, 9.971, 6.552], [6.905, 3.611, 10.11], [6.66, 10.376, 8.788], [6.28, 5.552, 6.624], [3.852, 8.416, 7.592], [5.303, 1.534, 5.536], [3.381, 3.003, 6.384], [5.571, 2.79, 7.962], [1.128, 8.597, 5.723], [1.347, 7.39, 19.402], [5.718, 0.02, 5.983], [2.946, 6.941, 5.632], [1.175, 5.434, 20.962], [6.479, 2.577, 15.849], [6.414, 9.289, 22.771], [1.048, 8.71, 15.09], [7.038, 7.724, 19.49], [6.412, 4.042, 22.772], [3.02, 4.918, 18.847], [8.164, 3.716, 24.583], [8.164, 8.968, 24.584], [4.662, 5.157, 23.066], [4.686, 5.425, 20.866], [1.346, 0.027, 20.842], [9.585, 1.787, 20.557], [9.913, 9.29, 22.767], [1.17, 1.274, 24.531], [8.162, 10.405, 23.058], [6.555, 6.171, 20.488], [2.653, 1.555, 20.503], [3.488, 1.252, 16.751], [9.916, 1.316, 22.576], [4.664, 1.274, 24.53], [2.91, 4.044, 22.773], [4.944, 2.995, 14.47], [6.391, 5.153, 18.746], [4.664, 10.404, 23.058], [4.575, 0.215, 20.986], [1.161, 3.714, 24.591], [6.538, 0.127, 18.75], [5.43, 0.737, 15.85], [6.413, 6.567, 22.581], [2.912, 7.82, 24.162], [7.852, 2.616, 20.315], [2.912, 2.567, 24.158], [4.751, 4.039, 18.832], [9.913, 2.57, 24.159], [4.641, 2.634, 20.192], [8.102, 9.38, 19.329], [1.159, 8.967, 24.585], [1.163, 5.155, 23.065], [10.093, 6.584, 20.324], [2.996, 7.77, 12.78], [2.916, 1.32, 22.57], [8.089, 0.139, 20.981], [2.872, 6.39, 20.2], [4.659, 3.714, 24.586], [6.794, 9.828, 16.468], [2.133, 7.142, 14.49], [9.916, 4.039, 22.772], [8.156, 1.277, 24.528], [0.91, 2.622, 20.369], [1.169, 6.527, 24.534], [1.162, 10.406, 23.057], [9.728, 8.52, 20.062], [2.918, 6.57, 22.578], [2.912, 9.295, 22.776], [9.913, 6.566, 22.581], [8.165, 6.526, 24.536], [9.482, 5.915, 18.538], [6.224, 1.256, 20.414], [6.411, 1.317, 22.572], [4.664, 8.964, 24.584], [6.414, 7.818, 24.163], [5.668, 8.227, 16.924], [6.506, 4.667, 15.937], [9.913, 7.822, 24.16], [3.328, 7.333, 16.144], [8.36, 8.878, 17.396], [6.411, 2.569, 24.156], [8.165, 5.156, 23.063], [4.663, 6.524, 24.54], [6.723, 4.422, 12.79], [3.224, 3.509, 12.226], [8.31, 5.495, 20.982], [2.996, 5.217, 14.518], [1.429, 3.872, 14.729], [9.533, 0.614, 18.83], [0.082, 0.482, 16.592], [9.466, 0.036, 10.839], [7.759, 6.442, 17.229], [1.186, 9.543, 18.665], [4.003, 1.722, 13.017], [9.328, 4.518, 13.112], [0.641, 0.114, 14.573], [0.808, 4.26, 17.933], [9.636, 2.917, 17.494], [2.622, 0.874, 14.983], [6.882, 8.842, 12.213], [0.568, 5.241, 16.04], [4.955, 2.725, 17.366], [5.284, 5.155, 14.19], [8.227, 2.388, 11.891], [2.578, 1.167, 18.573]]}, "structure_after_r2SCAN": {"cell_angstrom": [10.5, 10.5, 30.0], "elements": "O Si O Si O O O O O O Si O Si O O O O Si O Si O O O Si O O Si O O O O Si Si Si O O Si O Si O O O O O O O Si Si Si O Si O Si Si O Si O O O O Si O Si Si O O O O O O Si O O Hf O O O O O O O Hf O O Hf O O Hf Hf Hf Hf O O O O O Hf O O O O O Hf O Hf Hf Hf O Hf O Hf Hf O O O Hf O Hf Hf O O O O Hf O O O O O O Hf O O Hf O O Hf O O Hf Hf O O O O O Bi O O Bi La La Bi O Bi Bi O O O O O Bi O O", "tags": "10001100010110110101101110011001111100011100111000100111100001000000010011211212221112221112221121211221212112211211211221221222211222112112221111111111111111111111", "positions_angstrom": [[1.573, 3.593, 10.102], [8.499, 0.38, 6.632], [6.005, 5.307, 8.225], [9.253, 5.872, 7.168], [7.896, 2.786, 14.326], [9.756, 6.129, 11.035], [2.183, 1.842, 8.413], [8.112, 10.235, 8.076], [0.698, 2.908, 6.493], [6.12, 9.151, 9.66], [9.8, 2.844, 7.34], [2.795, 5.796, 11.03], [1.067, 2.126, 9.554], [5.594, 0.103, 7.606], [7.444, 9.132, 14.7], [7.908, 1.432, 16.515], [1.512, 9.627, 8.082], [9.746, 6.122, 12.667], [10.091, 1.973, 8.676], [9.043, 7.175, 10.022], [4.313, 4.026, 9.883], [7.318, 10.379, 5.62], [7.083, 1.047, 9.83], [8.089, 8.746, 13.274], [3.889, 7.911, 18.776], [7.854, 5.862, 6.335], [1.434, 7.113, 6.318], [5.72, 1.942, 11.74], [2.777, 8.272, 10.064], [1.994, 0.681, 6.053], [9.397, 4.352, 7.706], [3.31, 7.32, 11.303], [9.432, 1.661, 17.071], [4.035, 8.452, 17.23], [2.272, 3.321, 16.498], [8.622, 7.188, 13.276], [5.011, 2.874, 6.418], [5.503, 6.865, 6.117], [4.252, 7.87, 6.125], [7.465, 7.064, 10.406], [9.747, 8.6, 10.246], [0.924, 1.035, 10.736], [9.069, 6.907, 8.431], [4.816, 9.271, 5.409], [9.289, 9.779, 12.874], [4.955, 7.313, 11.182], [8.094, 3.628, 12.984], [2.5, 8.381, 8.474], [2.096, 2.129, 6.809], [8.59, 2.023, 6.61], [6.326, 8.086, 10.863], [5.71, 4.23, 5.836], [5.738, 3.947, 9.101], [2.954, 4.202, 10.776], [0.669, 6.412, 13.299], [6.993, 2.274, 10.888], [3.367, 9.949, 17.106], [1.685, 7.072, 7.938], [0.053, 6.23, 6.2], [9.991, 10.393, 6.326], [1.025, 9.971, 6.552], [6.987, 3.626, 10.009], [6.66, 10.376, 8.788], [6.28, 5.552, 6.624], [3.852, 8.416, 7.592], [5.303, 1.534, 5.536], [3.381, 3.003, 6.384], [5.571, 2.79, 7.962], [1.128, 8.597, 5.723], [1.266, 7.697, 19.176], [5.718, 0.02, 5.983], [2.946, 6.941, 5.632], [1.059, 5.804, 20.777], [6.481, 2.856, 15.728], [6.316, 9.694, 22.582], [1.136, 8.904, 15.069], [6.952, 8.153, 19.422], [6.314, 4.447, 22.583], [2.913, 5.248, 18.698], [8.066, 4.121, 24.394], [8.066, 9.372, 24.394], [4.564, 5.561, 22.876], [4.585, 5.774, 20.689], [1.233, 0.447, 20.667], [9.527, 2.152, 20.355], [9.815, 9.695, 22.578], [1.072, 1.678, 24.341], [8.064, 10.81, 22.868], [6.444, 6.554, 20.304], [2.569, 1.941, 20.321], [3.501, 1.534, 16.643], [9.818, 1.72, 22.387], [4.566, 1.678, 24.341], [2.812, 4.448, 22.584], [4.995, 3.218, 14.323], [6.271, 5.56, 18.544], [4.566, 10.809, 22.869], [4.499, 0.594, 20.793], [1.063, 4.119, 24.401], [6.471, 0.468, 18.563], [5.399, 1.007, 15.694], [6.315, 6.971, 22.392], [2.814, 8.225, 23.973], [7.806, 2.974, 20.047], [2.814, 2.972, 23.968], [4.664, 4.405, 18.637], [9.815, 2.974, 23.969], [4.572, 3.014, 20.004], [8.052, 9.748, 19.175], [1.06, 9.372, 24.395], [1.065, 5.559, 22.876], [9.988, 6.944, 20.115], [2.954, 7.838, 12.785], [2.817, 1.725, 22.381], [8.021, 0.531, 20.791], [2.778, 6.738, 20.058], [4.561, 4.119, 24.397], [6.766, 10.113, 16.328], [2.081, 7.204, 14.557], [9.818, 4.444, 22.582], [8.058, 1.682, 24.338], [0.838, 3.013, 20.085], [1.071, 6.931, 24.345], [1.064, 10.811, 22.868], [9.69, 8.891, 19.883], [2.82, 6.975, 22.389], [2.813, 9.699, 22.586], [9.814, 6.97, 22.391], [8.067, 6.93, 24.347], [9.401, 6.276, 18.317], [6.144, 1.618, 20.212], [6.313, 1.721, 22.382], [4.566, 9.368, 24.394], [6.316, 8.222, 23.973], [5.643, 8.533, 16.848], [6.56, 4.933, 15.727], [9.815, 8.227, 23.97], [3.371, 7.485, 16.121], [8.328, 9.201, 17.267], [6.313, 2.973, 23.966], [8.067, 5.56, 22.874], [4.565, 6.928, 24.351], [6.828, 4.535, 12.596], [3.121, 3.404, 12.184], [8.204, 5.887, 20.784], [3.148, 5.36, 14.31], [1.57, 4.04, 14.583], [9.518, 1.006, 18.612], [0.044, 0.693, 16.367], [9.477, 0.06, 10.825], [7.659, 6.786, 17.009], [1.119, 9.868, 18.487], [4.124, 1.746, 13.02], [9.398, 4.587, 13.121], [0.691, 0.246, 14.401], [0.819, 4.622, 17.728], [9.74, 3.223, 17.038], [2.581, 1.229, 14.875], [6.889, 8.892, 12.161], [0.92, 5.671, 15.823], [4.964, 3.023, 17.239], [5.371, 5.367, 13.934], [8.338, 2.463, 11.795], [2.56, 1.434, 18.426]]}, "run_times": ["melt and quench of 2 cells with the learned potential PET-MAD, 64 runs (164 atoms): 2,636 to 8,797 s each on 4 vCPUs (AMD EPYC, Intel Xeon).", "r²SCAN relaxation, 127 runs (164 atoms): 116 to 1,249 s each on 16 vCPUs (AMD EPYC, Intel Xeon).", "HSE06 single point, 4 runs (164 atoms): 659 to 1,110 s each on 16 vCPUs (Intel Xeon)."]}